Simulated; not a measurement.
{"formula": "K3GdSi2O7", "space_group": "P6_3/mcm", "property": "magnetocrystalline anisotropy and orbital moments", "method": {"name": "r²SCAN with spin–orbit coupling, in the projected form, by second variation, and then self-consistently, without the spins' canting", "program": "dft", "known_error": "On insulators of Gd and Eu in our tests, the results that passed our checks missed the measured anisotropy by up to 0.4 meV for each such atom. r²SCAN has no unique form for spins that can tilt. On 60 random magnets with small cells, in the DFT code but with older PAW data and coarser k-meshes, the spin–orbit part in its multicollinear form, which we trust less, differed from the projected form's by a median of 21%, and had the other sign for 6."}, "notes": ["These values belong to the calculated collinear order, which may well not be the real one, and another order would have others.", "A half-filled f shell has next to no orbital moment, so its own anisotropy is small. In our tests on gadolinium and on compounds of it and of europium, the results that passed our checks missed the measured anisotropy by up to 0.4 meV for each such atom in insulators, in r²SCAN, and by up to 1.8 in metals, in PBEsol.", "The anisotropy is for 0 K, and includes the dipolar energy. We haven't tested the orbital moments against measurements.", "An element's sites are numbered as they come in the structure.", "The remaining notes are on the crystal's structure and ground state.", "The gap in r²SCAN is typically 20 to 30% too narrow, by our tests.", "r²SCAN can choose the wrong magnetic order, or give one to a crystal that really has none."], "caution": "Some of these results are doubtful; see the notes after them.", "values": {"anisotropy_constant_MJ_per_m3": -0.014, "anisotropy_energy_meV_per_magnetic_atom": -0.018, "easy_plane_at_right_angles_to": "c", "direction_is_clear_of_the_known_error": false, "spin_magnetisation_T": 0.4, "orbital_moments_μB": {"spins along c": {"Gd1": 0.013, "Gd2": 0.016}, "spins along a": {"Gd1": 0.015, "Gd2": 0.016}}}, "structure": {"cell": {"a": 9.94, "c": 14.452}, "sites": [["K", "2b", 0, 0, 0], ["K", "4c", "1/3", "2/3", 0.25], ["K", "12k", 0.3314, 0, 0.0896], ["Gd", "2a", 0, 0, 0.25], ["Gd", "4d", "1/3", "2/3", 0], ["Si", "12k", 0.3411, 0, 0.6433], ["O", "6g", 0.595, 0, 0.25], ["O", "12k", 0.178, 0, 0.6463], ["O", "24l", 0.1543, 0.4761, 0.593]], "relaxed_in": "r²SCAN", "starting_structure": "a measured one from the Crystallography Open Database"}, "ground_state": {"method": "r²SCAN", "program": "dft", "energy_above_hull_meV_per_atom": 0, "magnetic_order": "ferromagnetic", "kind_of_order_is_decided_in_this_method": false}, "notes_on_the_results": {"notes": ["Spin–orbit coupling is added to the collinear state by second variation, and then self-consistently. In r²SCAN the spin moments within atomic spheres are Gd1 6.87, Gd2 6.85 μB. Without spin–orbit coupling, and on a rough k-mesh, the gap is about 4.2 eV. With the coupling, the narrowest in the self-consistent runs is 4.16 eV.", "The spins come out lying in the plane at right angles to c. Along c they cost 0.0178 meV per magnetic atom more, so K = −0.0138 MJ/m³. K is less than semilocal functionals can miss by for half-filled f shells, so which direction is easier isn't settled.", "In meV per magnetic atom, the energy along a less that along c is made of −0.0124 from spin–orbit coupling in second variation, +0.0034 from making it self-consistent and −0.0088 from the dipolar fields between the atoms (without a sample's shape). Half the change in each element's spin–orbit energy is K +0.0002, Gd +0.0028, Si +0.0000, O −0.0028. That splits what two elements cause together equally between them, and would add up to the first part if second order were exact. Here the shares add up to +0.0002, which is far from it, so they are at best a rough guide to which element causes the anisotropy.", "Orbital moments are means over a site's atoms, projected on orthogonalised (Löwdin) atomic orbitals, in second variation, and positive where parallel to the atom's spin.", "The anisotropy field 2|K|/M would be 0.088 T, but no field, magnetic hardness or energy product is given as a value, since K's sign isn't settled.", "The dipolar part is summed over the spin density of the run without spin–orbit coupling. It leaves out each atom's field on itself, taking an atom to be all the points that lie nearest to it. With touching spheres as the atoms, it would be −0.0101 meV per magnetic atom, in place of −0.0088.", "In its projected form, r²SCAN sees the spin density only along the direction that is being tested, so a tilt of the spins away from that direction has no exchange field. Symmetry lets the spins cant when they lie along some of these directions. The projected form leaves out the energy of that canting, which can exceed the whole anisotropy, and reverse its sign. Second variation in the multicollinear form, which includes canting but can also give an ion a false anisotropy, above all one of spin ½, would make the whole energy along a less that along c −0.0060 meV per magnetic atom, in place of −0.0178.", "The finest k-mesh has 144 points, with a smearing of 0.05 eV. The directions are compared by their free energies at that smearing. The PAW data and the cutoff, of 594 eV, are the defaults of the DFT code.", "The remaining notes are on the crystal's structure and ground state.", "The magnetic order is undecided, since the lowest states are too close to rank with confidence."]}, "run_times": {"this_property": ["r²SCAN single point (78 atoms, 18 k-points, spin-polarised): 61 s on 60 vCPUs (Intel Xeon).", "NumPy and SciPy, dipolar sum over the spin density: 86 s on 60 vCPUs (Intel Xeon).", "r²SCAN single point with force-theorem magnetic anisotropy, continued from the converged state, 2 runs (78 atoms, 18 k-points, spin-polarised): 2.9 min and 7.2 min (144-point k-mesh for the non-self-consistent bands) on 60 vCPUs (Intel Xeon).", "r²SCAN+SOC single point, 2 runs (78 atoms, 144 k-points, non-collinear): 13 to 21 min each on 60 vCPUs (Intel Xeon).", "r²SCAN single point with force-theorem magnetic anisotropy (78 atoms, 18 k-points, 144-point k-mesh for the non-self-consistent bands, spin-polarised): 8.1 min on 60 vCPUs (Intel Xeon).", "Together these used 55 vCPU-hours."]}}